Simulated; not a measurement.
{"formula": "Ca5Sn2", "space_group": "Cccm", "property": "Bader charges", "method": {"name": "r²SCAN, with Bader's analysis of the density", "program": "our DFT code", "known_error": "In our tests on over 100 crystals, our DFT code's and VASP's mean charges of an element differed by 0.01 e in the median, and by about 0.3 e at most, in perchlorates, where our DFT code's match a calculation with all the electrons."}, "notes": ["A Bader charge is not an oxidation state: in a salt it's usually smaller, and in an alloy it also counts how the atoms share the space.", "Our own script averages the atoms' charges, and gives any maximum of the density on a bond between two like atoms of a non-metal or metalloid to those atoms.", "Electrons between the atoms, as in an electride, count as an atom's unless the density has a maximum there.", "The values leave out spin–orbit coupling."], "caution": "The crystal's structure or ground state is in some doubt; see the notes after the results.", "structure": {"cell": {"a": 7.682, "b": 16.65, "c": 7.121}, "sites": [["Ca", "4a", 0, 0, 0.25], ["Ca", "8h", 0, 0.2344, 0.25], ["Ca", "8l", 0.1541, 0.4126, 0], ["Sn", "8l", 0.2508, 0.6116, 0]], "relaxed_in": "r²SCAN", "starting_structure": "a calculated one from the Alexandria database"}, "values": {"mean_charges_e": {"Ca": 1.24, "Sn": -2.67}, "mean_basin_volumes_Å3": {"Ca": 18.1, "Sn": 61.7}, "electrons_outside_the_atoms_per_formula_unit": 0.86}, "ground_state": {"method": "r²SCAN", "program": "our DFT code", "energy_above_hull_meV_per_atom": 50, "magnetic_order": "none"}, "notes_on_the_results": {"notes": ["The density has maxima away from the nuclei, whose 0.86 electrons per formula unit belong to no atom.", "The basins leave out 6% of the cell, where the density is under 0.001 electrons per bohr³ or belongs to no atom.", "The remaining notes are on the crystal's structure and ground state.", "The ground state's bands, in r²SCAN, touch or overlap only slightly, and that functional can close a real gap."]}, "run_times": {"this_property": ["Our DFT code, r²SCAN single point with Bader charges (14 atoms, 200 k-points): 15 s on 16 vCPUs (AMD EPYC)."]}}